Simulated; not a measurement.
{"formula": "Nb3VRu4", "space_group": "P4/mmm", "property": "electric field gradients and quadrupole couplings", "method": {"name": "r²SCAN", "program": "dft", "known_error": "In our tests on 74 crystals, 83 quadrupole couplings of various elements lay typically 10% from the measured ones, and within 25% four times in five, though small ones can be far off."}, "notes": ["The gradients are for atoms at rest. Vzz is the tensor's principal value of largest size. A coupling is the size of eQVzz/h, for the isotope's tabulated quadrupole moment Q (Stone, IAEA, INDC(NDS)-0833, 2021). A site's number counts its element's sites in the structure's order."], "caution": "Some of these results are doubtful; see the notes after them.", "structure": {"cell": {"a": 2.995, "c": 13.566}, "sites": [["Nb", "1a", 0, 0, 0], ["Nb", "2g", 0, 0, 0.2564], ["V", "1b", 0, 0, 0.5], ["Ru", "2h", 0.5, 0.5, 0.1191], ["Ru", "2h", 0.5, 0.5, 0.3945]], "relaxed_in": "r²SCAN", "starting_structure": "a calculated one from the Alexandria database"}, "values": {"sites": {"Nb1": {"Vzz_1e21_V_per_m2": 0.55, "asymmetry": 0.0, "Vzz_axis": "along c", "isotope": "93Nb", "quadrupole_coupling_size_MHz": 4.24, "highest_NQR_line_MHz": 0.706}, "Nb2": {"Vzz_1e21_V_per_m2": -0.34, "asymmetry": 0.0, "Vzz_axis": "along c", "isotope": "93Nb", "quadrupole_coupling_size_MHz": 2.62, "highest_NQR_line_MHz": 0.437}, "V": {"Vzz_1e21_V_per_m2": 0.86, "asymmetry": 0.0, "isotope": "51V", "quadrupole_coupling_size_MHz": 1.08, "highest_NQR_line_MHz": 0.231}, "Ru1": {"Vzz_1e21_V_per_m2": 4.02, "asymmetry": 0.0, "isotope": "101Ru", "quadrupole_coupling_size_MHz": 44.7, "highest_NQR_line_MHz": 13.4}, "Ru2": {"Vzz_1e21_V_per_m2": -3.74, "asymmetry": 0.0, "isotope": "101Ru", "quadrupole_coupling_size_MHz": 41.6, "highest_NQR_line_MHz": 12.5}}}, "ground_state": {"method": "r²SCAN", "program": "dft", "energy_above_hull_meV_per_atom": 58, "magnetic_order": "none"}, "notes_on_the_results": {"notes": ["At Nb2, a coarser mesh of k-points changes the gradient by 11%.", "By Löwdin's projections, Nb1's d orbitals hold 4.14 electrons, and dxy + dx²−y² − (dxz + dyz)/2 − dz² is +0.05, with z along the axis of Vzz; Nb2's d orbitals hold 4.20 electrons, and dxy + dx²−y² − (dxz + dyz)/2 − dz² is +0.03, with z along the axis of Vzz. These counts move charge from anions to cations, so they compare only between sites with like neighbours, and to about 0.03 electron. A positive imbalance makes Vzz more positive, but uneven p orbitals, which aren't counted, often outweigh it.", "At V, Ru1 and Ru2, a coarser mesh of k-points may change the gradient by up to a quarter, or by 0.04 × 10²¹ V/m² where it is small."]}, "run_times": {"this_property": ["r²SCAN single point with electric field gradients (8 atoms, 3,136 k-points): 23 s on 16 vCPUs (AMD EPYC).", "r²SCAN single point with electric field gradients (8 atoms, 1,536 k-points): 34 s on 4 vCPUs (AMD EPYC).", "r²SCAN single point (8 atoms, 864 k-points): 27 s on 4 vCPUs (AMD EPYC).", "Together these used 10 vCPU-minutes."]}}